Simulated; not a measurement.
{"formula": "Na3Co(CO3)(PO4)", "space_group": "P2_1", "property": "altermagnetism and spin splitting", "method": {"name": "r²SCAN+U (U = 2.3 eV on Co)", "program": "dft", "known_error": "Its classing of a given order agreed with a second analysis for all 137 antiferromagnets in our tests, so it is as sure as the calculated order and structure."}, "notes": ["In the calculated order, spins are opposed in half of the Co–Co pairs at 4.74 Å and in half at 5.07 Å. The real crystal's pattern can be another.", "The remaining notes are on the crystal's structure and ground state.", "In our tests on oxides, the gap in r²SCAN with a U missed measured ones by 0.5 eV on average, and was about as often too wide as too narrow.", "r²SCAN+U can choose the wrong magnetic order, or give one to a crystal that really has none.", "With a U, an order of the d orbitals can distort a crystal far more than it really does."], "values": {"is_altermagnet": false, "largest_spin_moment_within_a_sphere_μB": 2.61, "best_other_order_less_best_altermagnet_meV_per_magnetic_atom": -2.3}, "structure": {"cell": {"a": 5.103, "b": 6.612, "c": 8.879, "beta": 90.35}, "sites": [["Na", "2a", 0.2327, 0, 0.0814], ["Na", "2a", 0.2494, 0.2514, 0.7364], ["Na", "2a", 0.2487, 0.7469, 0.7364], ["Co", "2a", 0.2176, 0.5035, 0.3561], ["C", "2a", 0.2723, 0.4997, 0.0624], ["P", "2a", 0.2969, 0.9994, 0.4135], ["O", "2a", 0.0483, 0.5031, 0.1293], ["O", "2a", 0.1613, 0.9973, 0.5671], ["O", "2a", 0.2198, 0.1859, 0.3187], ["O", "2a", 0.2226, 0.8132, 0.3166], ["O", "2a", 0.2834, 0.4991, 0.9181], ["O", "2a", 0.4024, 0.4984, 0.5598], ["O", "2a", 0.4828, 0.4965, 0.1431]], "relaxed_in": "r²SCAN+U (U = 2.3 eV on Co)", "starting_structure": "a calculated one from the Materials Project"}, "ground_state": {"method": "r²SCAN+U", "program": "dft", "energy_above_hull_meV_per_atom": 0, "magnetic_order": "antiferromagnetic"}, "notes_on_the_results": {"notes": ["It isn't an altermagnet, since a translation takes one spin's atoms to the other's, which makes the two spins' bands the same at every k-point. Of the orders that were searched, the best altermagnet lies 2.3 meV per Co higher. That compares the best order of each sort on the structure and k-points of the search's rougher runs, and so leaves out what each gains by relaxing.", "The remaining notes are on the crystal's structure and ground state.", "The crystal's structure is within 0.1 Å of space group P2_1/m.", "The crystal's relaxation began in space group P2_1/m with 26 atoms in the primitive cell, and didn't keep that symmetry."]}}